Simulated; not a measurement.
{"formula": "Ba2Ir2Sn2N", "space_group": "C2/m", "property": "electric field gradients and quadrupole couplings", "method": {"name": "r²SCAN", "program": "dft", "known_error": "These runs use's own PAW data, which differ from the ground state's."}, "notes": ["The gradients are for atoms at rest. Vzz is the tensor's principal value of largest size. A coupling is the size of eQVzz/h, for the isotope's tabulated quadrupole moment Q (Stone, IAEA, INDC(NDS)-0833, 2021).", "Spin–orbit coupling is left out, which can move the gradients at and beside Ir and Sn. In our tests it moved some heavy elements' by next to nothing, and Bi's in Bi₂Se₃ by over half."], "caution": "Some of these results are doubtful; see the notes after them.", "structure": {"cell": {"a": 12.352, "b": 4.442, "c": 8.014, "beta": 124.89}, "sites": [["Ba", "4i", 0.4389, 0, 0.186], ["Ir", "4i", 0.1707, 0, 0.2296], ["Sn", "4i", 0.1936, 0, 0.5917], ["N", "2a", 0, 0, 0]], "relaxed_in": "r²SCAN", "starting_structure": "a calculated one from the Alexandria database"}, "values": {"sites": {"Ba": {"Vzz_1e21_V_per_m2": -6.32, "asymmetry": 0.58, "isotope": "137Ba", "quadrupole_coupling_size_MHz": 36.1, "highest_NQR_line_MHz": 19.0}, "Ir": {"Vzz_1e21_V_per_m2": 7.85, "asymmetry": 1.0, "isotope": "191Ir", "quadrupole_coupling_size_MHz": 155, "highest_NQR_line_MHz": 89.4}, "Sn": {"Vzz_1e21_V_per_m2": -14.4, "asymmetry": 0.84}, "N": {"Vzz_1e21_V_per_m2": -1.85, "asymmetry": 0.11, "isotope": "14N", "quadrupole_coupling_size_MHz": 0.914, "highest_NQR_line_MHz": 0.71}}}, "ground_state": {"method": "r²SCAN", "program": "dft", "energy_above_hull_meV_per_atom": 37, "magnetic_order": "none"}, "notes_on_the_results": {"notes": ["By Löwdin's projections in the DFT code, Ir's d orbitals hold 7.93 electrons, and dxy + dx²−y² − (dxz + dyz)/2 − dz² is −0.32, with z along the axis of Vzz. These counts move charge from anions to cations, so they compare only between sites with like neighbours, and to about 0.03 electron. A positive imbalance makes Vzz more positive, but uneven p orbitals, which aren't counted, often outweigh it.", "The gradient at Ir is less sure than the known error says.", "At Ba, Sn and N, a coarser mesh of k-points may change the gradient by up to a quarter, or by 0.04 × 10²¹ V/m² where it is small.", "Where the asymmetry is near 1, Vzz's sign and axis say little."]}, "run_times": {"this_property": ["r²SCAN single point with electric field gradients (7 atoms, 2,400 k-points): 23 s on 16 vCPUs (Intel Xeon).", "r²SCAN single point with electric field gradients on a coarser k-mesh as a check (7 atoms, 1,080 k-points): 1.9 min on 4 vCPUs (Intel Xeon).", "r²SCAN single point (7 atoms, 480 k-points): 32 s on 4 vCPUs (AMD EPYC).", "Together these used 16 vCPU-minutes."]}}